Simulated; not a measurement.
{"formula": "Ca2MgAs2", "space_group": "Cmc2_1", "property": "point defect", "of": {"defect": "As vacancy", "site": ["As", "4a", 0, 0.1767, 0.7513]}, "method": {"name": "r²SCAN+rVV10 supercell at one k-point, searched from several starting structures in PBEsol, corrected for its size, and set against HSE06's band edges", "program": "VASP 6.6.1, with our DFT code for the band edges and the permittivity, and pydefect 0.10.1 for the correction", "known_error": "Seven anion vacancies' levels were 0.6 eV from measured ones on average; formation energies were 0.5 eV off for Schottky and Frenkel pairs, nearly all in halides, and a like calculation of neutral oxygen vacancies was 0.8 eV off."}, "notes": ["Charges from +3 to −3 were calculated, in a supercell of 50 atoms whose images lie 11.0 Å apart. There, at one mean-value k-point, away from Γ, VASP relaxed 17 defect structures with PBEsol, and then, with r²SCAN+rVV10, the best at each charge that the defect held. A relaxation stops, often at its first step in the second functional, once it is predicted to gain under 4 meV more in the first or 8 meV in the second, and that gain is counted. One that runs out of steps may have up to 50 meV left. The size correction (after Kumagai and Oba) uses a static permittivity of 14.3 to 15.1 by axis. Of two sites it is on the one that is lowest at a charge of +3, by 0.00 eV in PBEsol. Its other charges were started only there, and on another site its levels may differ.", "The remaining notes are on the crystal's structure and ground state.", "The gap in r²SCAN+rVV10 is typically 20 to 30% too narrow, by our tests."], "caution": "Some of these results are doubtful; see the notes after them.", "values": {"host_band_gap_eV": 1.9, "stable_charges": [2, 1, 0, -1], "transition_levels": [{"charges": "+2/+1", "above_valence_band_eV": 0.3, "below_conduction_band_eV": 1.59}, {"charges": "+1/0", "above_valence_band_eV": 1.67, "below_conduction_band_eV": 0.23}, {"charges": "0/-1", "above_valence_band_eV": 1.89, "below_conduction_band_eV": 0.01}], "formation_energy_with_fermi_level_at_valence_band_top_eV": {"+2": -0.38, "+1": -0.07, "0": 1.6, "-1": 3.49, "-2": 6.0}, "formation_energy_with_fermi_level_in_mid_gap_eV": 0.87, "growth_for_these_energies": {"favours_the_defect": "most", "chemical_potentials_from_elements_at_0_K_eV": {"As": -2.6}, "in_equilibrium_with": ["elemental Mg", "solid Ca₃As₂ from our own calculations"]}, "opposite_growth": {"chemical_potentials_from_elements_at_0_K_eV": {"As": -1.02}, "in_equilibrium_with": ["solid CaMg₂As₂ from the Materials Project", "solid Ca₄As₃ from the Materials Project"], "adds_to_formation_energy_eV": 1.59}, "unpaired_electrons": {"+2": 1, "+1": 0, "0": 1, "-1": 2}, "capture_of_a_carrier": {"charge_before": 2, "captures": "electron", "zero_phonon_line_eV": 1.59, "relaxation_energy_eV": 0.37, "mean_phonon_energy_meV": 25, "huang_rhys_factor": 14.4, "classical_barrier_to_nonradiative_capture_eV": 1.02, "emission_peak_if_radiative_eV": 1.23, "emission_width_at_300_K_eV": 0.34}}, "structure": {"cell": {"a": 4.284, "b": 16.198, "c": 7.205}, "sites": [["Ca", "4a", 0, 0.0345, 0], ["Ca", "4a", 0, 0.2013, 0.3364], ["Mg", "4a", 0, 0.4022, 0.157], ["As", "4a", 0, 0.1767, 0.7513], ["As", "4a", 0, 0.4383, 0.7918]], "relaxed_in": "r²SCAN+rVV10", "starting_structure": "a calculated one, made by putting other elements into a structure from the Materials Project or the Crystallography Open Database and relaxing it with the learned potential PET-OMat"}, "ground_state": {"method": "r²SCAN+rVV10", "program": "our DFT code", "energy_above_hull_meV_per_atom": 0, "magnetic_order": "none"}, "notes_on_the_results": {"notes": ["Aligned by the mean electrostatic potential, HSE06's valence-band top lies 0.19 eV below r²SCAN+rVV10's, and its conduction-band bottom 0.12 eV above r²SCAN+rVV10's, whose gap is 1.59 eV with the supercell's settings. Unless it is said below, a deep level stays put while those edges move, so its depth changes by that edge's shift.", "At a charge of +2, with one unpaired electron, its 2 nearest Mg (at first 2.58 Å away) move by under 0.05 Å on average, and its 4 nearest Ca (at first 2.92 to 3.02 Å away) move by 0.1 to 0.6 Å outwards. At a charge of +1, its 2 nearest Mg (at first 2.58 Å away) move about 0.2 Å inwards, and its 4 nearest Ca (at first 2.92 to 3.02 Å away) move by 0.1 to 0.5 Å outwards. At a charge of 0, with one unpaired electron and 51% of the atoms' spin on three Ca and one Mg, its 2 nearest Mg (at first 2.58 Å away) move about 0.25 Å inwards, and its 4 nearest Ca (at first 2.92 to 3.02 Å away) move by up to 0.3 Å outwards and 0.1 Å inwards. At a charge of −1, with two unpaired electrons and 56% of the atoms' spin on four Ca and two Mg, its 2 nearest Mg (at first 2.58 Å away) move about 0.25 Å inwards, and its 4 nearest Ca (at first 2.92 to 3.02 Å away) move by up to 0.3 Å outwards and 0.2 Å inwards.", "At a charge of +2 the defect can capture an electron from the conduction-band bottom, which frees 1.59 eV. The atoms then move, by 2.5 amu^½ Å in mass-weighted distance, and give 0.37 eV to phonons, so the emission peaks at 1.23 eV. Of that relaxation, 0.11 eV is the correction for the cell's size, mostly for the ions' polarisation beyond it. The motion and its forces are only those within the cell. By the forces that set off that motion, the phonons' mean energy is 25 meV, and so the Huang–Rhys factor is 14. That makes the band 0.23 eV wide at half its height in the cold, and 0.34 eV at 300 K. The two states' parabolas cross 1.0 eV up, which is the classical barrier to capture without light. Any error in HSE06's gap passes into these energies. Stiff modes rule the phonons' mean energy, so the Huang–Rhys factor is a lower bound. In our tests in GaN, this method's emission peaks were 0.15 to 0.9 eV too low.", "These numbers aren't settled, and are only for information. With the Fermi level at the valence-band top, the formation energy came out at 0.26 eV at a charge of +3.", "With the Fermi level at the valence-band top, the formation energy is 8.74 eV at a charge of −3. By these runs that charge is never stable, and in a larger cell the defect may not keep it.", "With the Fermi level less than 0.19 eV above the valence-band top its energy is below zero, so it would form until it had pushed the Fermi level back.", "At a charge of −2, where it isn't stable, the last carriers may be the band's own, which only so small a cell holds near the defect. The level (0/−1) lies inside r²SCAN's own conduction band, and would leave the gap if it moved with that edge to HSE06's. The level (0/−1) lies so near the conduction-band bottom that the charge −1 may not be stable. The charge 0 is stable by only 0.11 eV, which is within this method's error, so it may not be stable at all. Each charge's spin was chosen at a k-point that splits degenerate levels, and in PBEsol unless another came close there, so a higher one may be the true one."]}, "run_times": {"this_property": ["Our DFT code, r²SCAN single point, 2 runs (10 atoms): 10 s (48 k-points) and 23 s (162 k-points) on 4 vCPUs (AMD EPYC).", "Our DFT code, r²SCAN single point with band energies, 4 runs (10 atoms, 48 k-points): from 9 s (bands at 7 k-points) to 32 s (bands at 67 k-points) on 4 vCPUs (AMD EPYC), summing to 66 s.", "Our DFT code, HSE06 single point with band energies (10 atoms, 48 k-points, bands at 2 k-points): 75 s on 16 vCPUs (AMD EPYC).", "Our DFT code, r²SCAN single point with band energies (10 atoms, 80 k-points, bands at 4 k-points): 14 s on 4 vCPUs (AMD EPYC).", "Our DFT code, r²SCAN DFPT Γ-point phonons, permittivity and Born charges with their ground state (10 atoms, 60 k-points, further k-points of its own for the field's response): 41 s on 16 vCPUs (AMD EPYC).", "pydefect, finite-size charge corrections, 23 runs: 2 to 4 s each on 4 vCPUs, summing to 55 s.", "Its runs, timed or not, include those on the perfect crystal, and any on an element, but not those behind its hull of competing phases."]}}